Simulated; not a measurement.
{"formula": "CeFe2GeO6", "space_group": "C2/m", "property": "refractive index and optical absorption", "method": {"name": "r²SCAN+U by independent particles, moved to HSE06's gap, without excitons, local fields, phonons or spin–orbit coupling", "program": "dft", "known_error": "We have no test on magnets, and in our tests on 54 other crystals with direct gaps over 1.2 eV, it missed the refractive index measured below the gap by 3% on average."}, "notes": ["In a magnet one shift for all transitions is crude, and those within an ion's own shell, which colour many such crystals, are missing. r²SCAN+U misplaces the f levels of Ce, so the transitions from or to them are unreliable.", "The onsets share the error of HSE06's gap. In our tests on 44 magnetic insulators of 3d metals, HSE06 missed the measured gap, mostly an edge of absorption, by 0.7 eV on average, and was usually too wide.", "The remaining notes are on the crystal's structure and ground state.", "In our tests on oxides, the gap in r²SCAN with a U missed measured ones by 0.5 eV on average, and was about as often too wide as too narrow.", "r²SCAN+U can choose the wrong magnetic order, or give one to a crystal that really has none."], "caution": "Some of these results are doubtful; see the notes after them.", "structure": {"cell": {"a": 9.33, "b": 5.679, "c": 5.223, "beta": 122.71}, "sites": [["Ce", "2a", 0, 0, 0], ["Fe", "4i", 0.2586, 0, 0.7188], ["Ge", "2d", 0, 0.5, 0.5], ["O", "4i", 0.2767, 0, 0.1064], ["O", "8j", 0.0857, 0.2695, 0.361]], "relaxed_in": "r²SCAN+U (U = 1 eV on Ce and 2.5 eV on Fe)", "starting_structure": "a calculated one from the Alexandria database"}, "values": {"refractive_index_at_long_wavelengths": 2.18, "electronic_permittivity": 4.75, "refractive_index_at_589_nm": 2.36, "refractive_index_at_589_nm_by_polarisation": {"at 47° from a": 2.34, "along b": 2.36, "at 14° from c": 2.37}, "birefringence_at_long_wavelengths": 0.047, "birefringence_at_589_nm": 0.036, "abbe_number": null, "onset_of_direct_absorption_at_1_per_μm_eV": 2.15, "onset_above_band_gap_eV": 0.13, "onset_of_direct_absorption_at_10_per_μm_eV": 3.48, "direct_absorption_at_589_nm_per_μm": 0.19, "efficiency_of_an_ideal_solar_cell_0.5_μm_thick_by_direct_absorption_percent": 16.3}, "ground_state": {"method": "r²SCAN+U", "program": "dft", "energy_above_hull_meV_per_atom": 216, "magnetic_order": "antiferromagnetic"}, "notes_on_the_results": {"notes": ["Every transition is moved up by 0.93 eV, which makes the least direct gap 2.08 eV, as in HSE06. The band gap in HSE06 is 2.02 eV, and without phonons nothing is absorbed between the two.", "The transition across r²SCAN+U's least direct gap is forbidden or nearly so: its Kane energy 2|p|²/m is under 0.01 eV. No transition at that point up to 3.0 eV higher has a mean Kane energy of 1 eV.", "Some polarisation reaches 1 per μm at 2.13 eV, and at 2.39 eV all of them do, a spread of 0.25 eV. The first polarisation lies along b and the last at 48° from c, 90° apart.", "Up to 9 eV, the mean ε₂, smoothed by 0.1 eV, has peaks of 0.79 at 2.7 eV, 2.9 at 4.3 eV and 4.4 at 8.5 eV.", "Light of 589 nm lies above the direct gap, so the index there is the real part of a complex one, which we haven't tested and which can change fast with the wavelength. The mean index rises by 0.0984 from 656 to 486 nm, for an Abbe number of 13.8, which doesn't count, since the crystal absorbs at or near those wavelengths.", "Sunlight (AM1.5G) offers 14.1 mA/cm² above the band gap of 2.02 eV, of which a film 500 nm thick on a mirror, with no reflection at its front, absorbs 10.3 by direct transitions. With only the radiative loss of a perfect absorber with that gap, a film's efficiency would be 16.3%."]}, "run_times": {"this_property": ["HSE06 single point with band energies (20 atoms, 36 k-points, bands at 6 k-points, spin-polarised): 5.0 min on 16 vCPUs (Intel Xeon).", "r²SCAN+U single point with independent-particle optics, 2 runs (20 atoms, 168 k-points, spin-polarised): 33 s (1 k-point for the optics, 70 empty bands) and 11 min (98 empty bands, k·p interpolation between the k-points) on 16 vCPUs (AMD EPYC).", "Together these used 4.4 vCPU-hours."]}}